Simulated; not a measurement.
{"formula": "Mn2VO4", "space_group": "P1", "property": "Bader charges", "method": {"name": "r²SCAN+U (U = 1.7 eV on Mn and 1 eV on V), with Bader's analysis of the density", "program": "our DFT code", "known_error": "In our tests on over 100 crystals, our DFT code's and VASP's mean charges of an element differed by 0.01 e in the median, and by about 0.3 e at most, in perchlorates, where our DFT code's match a calculation with all the electrons."}, "notes": ["Sites are numbered by element in the order of the structure's list, and are given only where an element's atoms differ by 0.05 e or more.", "A Bader charge is not an oxidation state: in a salt it's usually smaller, and in an alloy it also counts how the atoms share the space.", "Our own script averages the atoms' charges, and gives any maximum of the density on a bond between two like atoms of a non-metal or metalloid to those atoms.", "The remaining notes are on the crystal's structure and ground state.", "In our tests on oxides, the gap in r²SCAN with a U missed measured ones by 0.5 eV on average, and was about as often too wide as too narrow.", "r²SCAN+U can choose the wrong magnetic order, or give one to a crystal that really has none."], "caution": "The crystal's structure or ground state is in some doubt; see the notes after the results.", "values": {"mean_charges_e": {"Mn": 1.57, "V": 2.11, "O": -1.31}, "charges_of_unlike_sites_e": {"Mn1": 1.57, "Mn2": 1.5, "Mn3": 1.56, "Mn4": 1.56, "Mn5": 1.57, "Mn6": 1.51, "Mn7": 1.5, "Mn8": 1.78, "Mn9": 1.51, "Mn10": 1.55, "Mn11": 1.58, "Mn12": 1.56, "Mn13": 1.53, "Mn14": 1.78, "Mn15": 1.5, "Mn16": 1.51, "V1": 2.17, "V2": 1.98, "V3": 2.08, "V4": 2.16, "V5": 1.97, "V6": 2.17, "V7": 2.15, "V8": 2.17, "O1": -1.3, "O2": -1.3, "O3": -1.31, "O4": -1.3, "O5": -1.32, "O6": -1.29, "O7": -1.31, "O8": -1.37, "O9": -1.32, "O10": -1.3, "O11": -1.31, "O12": -1.33, "O13": -1.27, "O14": -1.27, "O15": -1.34, "O16": -1.3, "O17": -1.31, "O18": -1.32, "O19": -1.31, "O20": -1.32, "O21": -1.35, "O22": -1.28, "O23": -1.32, "O24": -1.32, "O25": -1.29, "O26": -1.31, "O27": -1.3, "O28": -1.31, "O29": -1.3, "O30": -1.32, "O31": -1.3, "O32": -1.33}, "mean_basin_volumes_Å3": {"Mn": 10.4, "V": 7.4, "O": 12.8}}, "structure": {"cell": {"a": 6.101, "b": 6.11, "c": 17.065, "alpha": 89.96, "beta": 90.37, "gamma": 90.8}, "sites": [["Mn", "1a", 0, 0, 0], ["Mn", "1a", 0.0078, 0.2458, 0.1889], ["Mn", "1a", 0.2443, 0.7531, 0.624], ["Mn", "1a", 0.2481, 0.2502, 0.3734], ["Mn", "1a", 0.2459, 0.2543, 0.874], ["Mn", "1a", 0.4909, 0.258, 0.0651], ["Mn", "1a", 0.5016, 0.7436, 0.4334], ["Mn", "1a", 0.5014, 0.4964, 0.25], ["Mn", "1a", 0.5049, 0.7418, 0.9382], ["Mn", "1a", 0.4991, 0.5028, 0.749], ["Mn", "1a", 0.7455, 0.7545, 0.622], ["Mn", "1a", 0.7448, 0.7488, 0.1253], ["Mn", "1a", 0.9865, 0.7534, 0.3161], ["Mn", "1a", 0.9975, 0.0039, 0.5011], ["Mn", "1a", 0.9945, 0.7616, 0.8116], ["Mn", "1a", 0.9979, 0.2409, 0.6858], ["V", "1a", 0.2398, 0.7536, 0.1281], ["V", "1a", 0.4991, 0.9986, 0.2496], ["V", "1a", 0.4901, 0.258, 0.5631], ["V", "1a", 0.5017, 0.005, 0.7532], ["V", "1a", 0.7404, 0.2436, 0.3763], ["V", "1a", 0.75, 0.2558, 0.8765], ["V", "1a", 0.9952, 0.5147, 0.5003], ["V", "1a", 1.0008, 0.5013, 1.0015], ["O", "1a", 0.0163, 0.5154, 0.1168], ["O", "1a", 0.0225, 0.9627, 0.122], ["O", "1a", 0.2095, 0.2769, 0.9969], ["O", "1a", 0.2196, 0.7303, 0.4968], ["O", "1a", 0.237, 0.7307, 0.0095], ["O", "1a", 0.2293, 0.2556, 0.5031], ["O", "1a", 0.2486, 0.7652, 0.2423], ["O", "1a", 0.2745, 0.7678, 0.7473], ["O", "1a", 0.2944, 0.2488, 0.2514], ["O", "1a", 0.2869, 0.2199, 0.7502], ["O", "1a", 0.472, 0.5317, 0.1349], ["O", "1a", 0.4796, 0.9787, 0.1322], ["O", "1a", 0.4916, 0.5048, 0.6201], ["O", "1a", 0.4999, 0.013, 0.6233], ["O", "1a", 0.5092, 0.0195, 0.3668], ["O", "1a", 0.5175, 0.0148, 0.8667], ["O", "1a", 0.5232, 0.4602, 0.8722], ["O", "1a", 0.5192, 0.4724, 0.3645], ["O", "1a", 0.7038, 0.7499, 0.2499], ["O", "1a", 0.7122, 0.7841, 0.7422], ["O", "1a", 0.7427, 0.2337, 0.2572], ["O", "1a", 0.7359, 0.2666, 0.4995], ["O", "1a", 0.7341, 0.2382, 0.7594], ["O", "1a", 0.7627, 0.2698, 0.993], ["O", "1a", 0.7859, 0.7482, 0.4987], ["O", "1a", 0.7896, 0.7239, 0.0027], ["O", "1a", 0.9781, 0.0296, 0.3884], ["O", "1a", 0.9711, 0.0423, 0.878], ["O", "1a", 0.9834, 0.4775, 0.3902], ["O", "1a", 0.9798, 0.4882, 0.8826], ["O", "1a", 0.9888, 0.5025, 0.6091], ["O", "1a", 0.9987, 0.9828, 0.6125]], "relaxed_in": "r²SCAN+U (U = 1.7 eV on Mn and 1 eV on V)", "starting_structure": "a calculated one from the Materials Project"}, "ground_state": {"method": "r²SCAN+U", "program": "our DFT code", "energy_above_hull_meV_per_atom": 29, "magnetic_order": "ferrimagnetic"}, "notes_on_the_results": {"notes": ["The remaining notes are on the crystal's structure and ground state.", "Another structure of this formula, one built by analogy in space group C2/c, lies 20 meV per atom below the crystal."]}, "run_times": {"this_property": ["Our DFT code, r²SCAN+U single point with Bader charges (56 atoms, 128 k-points, spin-polarised): 18 min on 32 vCPUs (Intel Xeon)."]}}